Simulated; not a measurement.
{"formula": "PbZrBr6", "space_group": "C2/m", "property": "electric field gradients and quadrupole couplings", "method": {"name": "r²SCAN+rVV10", "program": "dft", "known_error": "In our tests on 74 crystals, 83 quadrupole couplings of various elements lay typically 10% from the measured ones, and within 25% four times in five, though small ones can be far off."}, "notes": ["The gradients are for atoms at rest. Vzz is the tensor's principal value of largest size. A coupling is the size of eQVzz/h, for the isotope's tabulated quadrupole moment Q (Stone, IAEA, INDC(NDS)-0833, 2021). A site's number counts its element's sites in the structure's order.", "Spin–orbit coupling is left out, which can move the gradients at and beside Pb. In our tests it moved some heavy elements' by next to nothing, and Bi's in Bi₂Se₃ by over half.", "We haven't compared a gradient at Pb with measurement, so the known error doesn't cover it.", "The remaining notes are on the crystal's structure and ground state.", "The gap of a halide in r²SCAN+rVV10 is typically 25 to 35% too narrow, by our tests.", "With spin–orbit coupling a gap in r²SCAN+rVV10 is usually too narrow, so it needn't be nearer the real one than the gap without."], "values": {"sites": {"Pb": {"Vzz_1e21_V_per_m2": 14.2, "asymmetry": 0.73}, "Zr": {"Vzz_1e21_V_per_m2": 1.01, "asymmetry": 0.01, "isotope": "91Zr", "quadrupole_coupling_size_MHz": 4.3, "highest_NQR_line_MHz": 1.29}, "Br1": {"Vzz_1e21_V_per_m2": 24.3, "asymmetry": 0.03, "Vzz_axis": "towards a neighbouring Zr", "isotope": "79Br", "quadrupole_coupling_size_MHz": 182, "highest_NQR_line_MHz": 90.9}, "Br2": {"Vzz_1e21_V_per_m2": -15.4, "asymmetry": 0.32, "Vzz_axis": "at 89° to its shortest bond (to Zr)", "isotope": "79Br", "quadrupole_coupling_size_MHz": 115, "highest_NQR_line_MHz": 58.4}}}, "structure": {"cell": {"a": 7.067, "b": 11.416, "c": 6.908, "beta": 106.78}, "sites": [["Pb", "2a", 0, 0, 0], ["Zr", "2d", 0, 0.5, 0.5], ["Br", "4i", 0.2485, 0, 0.7128], ["Br", "8j", 0.2079, 0.3346, 0.735]], "relaxed_in": "r²SCAN+rVV10", "starting_structure": "a calculated one from the Alexandria database"}, "ground_state": {"method": "r²SCAN+rVV10", "program": "dft", "energy_above_hull_meV_per_atom": 33, "magnetic_order": "none"}, "notes_on_the_results": {"notes": ["By Löwdin's projections, Br1's p orbital along the axis of Vzz holds 1.64 electrons, and the two across it 1.87 each on average; Br2's p orbital along the axis of Vzz holds 1.88 electrons, and the two across it 1.73 each on average. These counts move charge from anions to cations, so they compare only between sites with like neighbours, and to about 0.03 electron. In our tests such counts followed large changes of a gradient, but not always those of about 10%."]}, "run_times": {"this_property": ["r²SCAN+rVV10 single point with electric field gradients (8 atoms, 160 k-points): 23 s on 4 vCPUs (Intel Xeon).", "r²SCAN+rVV10 single point (8 atoms, 160 k-points): 44 s on 4 vCPUs (Intel Xeon).", "Together these used 4.5 vCPU-minutes."]}}